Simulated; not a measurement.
{"formula": "PaPo2", "space_group": "Immm", "property": "electric field gradients and quadrupole couplings", "method": {"name": "r²SCAN+rVV10", "program": "dft", "known_error": "In our tests on 74 crystals, none a known magnet or with a U, 83 quadrupole couplings lay typically 10% from the measured ones, but small ones can be far off, and in four salts with nearly degenerate d orbitals Fe's Mössbauer splittings were mostly 1.6 to 3 times too large."}, "notes": ["The gradients are for atoms at rest. Vzz is the tensor's principal value of largest size. A site's number counts its element's sites in the structure's order.", "Spin–orbit coupling is left out, which can move the gradients at and beside Pa and Po. In our tests it moved some heavy elements' by next to nothing, and Bi's in Bi₂Se₃ by over half.", "We haven't compared a gradient at Po1 and Po2 with measurement, so the known error doesn't cover it.", "The gradients are those of the magnetic state, whose order, uneven filling of the orbitals or slight distortion can give a site a gradient or an asymmetry that the structure's symmetry forbids. Where it makes a site's atoms differ, the largest is given.", "The remaining notes are on the crystal's structure and ground state.", "Nearly all the compounds of Po from which the hull is built are copies of like elements' compounds, so a missing competing phase is likelier than usual.", "Few compounds of Pa have been made, so a missing competing phase is likelier than usual.", "A partly filled 5f shell has several states in r²SCAN, and a calculation can end in one that is up to 0.1 eV per atom above the lowest, with another gap and another ranking of the magnetic orders. In our tests, r²SCAN's volumes for metals with moments on uranium, plutonium or americium ran from 6% too small to 15% too large.", "The ground state's moments on protactinium are the spins alone, without the orbital moments that spin–orbit coupling brings. The real moments on protactinium, and their order, may be quite different, and in many such metals they vanish.", "DFT can miss strong correlation in the 5f bands of protactinium, so the real states at the Fermi level may be quite different.", "r²SCAN+rVV10 can give a metal moments that are too large, or that the real one lacks, and can choose the wrong order."], "caution": "The crystal's structure or ground state is in some doubt; see the notes after the results.", "structure": {"cell": {"a": 4.253, "b": 6.506, "c": 14.47}, "sites": [["Pa", "4i", 0, 0, 0.3683], ["Po", "4g", 0, 0.2476, 0], ["Po", "4j", 0.5, 0, 0.2028]], "relaxed_in": "r²SCAN+rVV10", "starting_structure": "a guess, made by putting other elements into another crystal's structure, with its cell estimated from like compounds, by learned potentials and a fit to DFT's volumes"}, "values": {"sites": {"Pa": {"Vzz_1e21_V_per_m2": null}, "Po1": {"Vzz_1e21_V_per_m2": 58.9, "asymmetry": 0.19, "Vzz_axis": "along b (towards a neighbouring Po)"}, "Po2": {"Vzz_1e21_V_per_m2": 17.5, "asymmetry": 0.31, "Vzz_axis": "along b"}}}, "ground_state": {"method": "r²SCAN+rVV10", "program": "dft", "energy_above_hull_meV_per_atom": 0, "magnetic_order": "antiferromagnetic", "kind_of_order_is_decided_in_this_method": false}, "notes_on_the_results": {"notes": ["In 10²¹ V/m², Vzz comes out as +24.7 (asymmetry 0.48) at Pa. That isn't given as a value, since the f shell may be partly filled, and this calculation can't be relied on for which of its orbitals are filled.", "By Löwdin's projections, Po1's p orbital along the axis of Vzz holds 1.25 electrons, and the two across it 1.42 each on average; Po2's p orbital along the axis of Vzz holds 1.41 electrons, and the two across it 1.44 each on average. These counts move charge from anions to cations, so they compare only between sites with like neighbours, and to about 0.03 electron. In our tests an imbalance of under 0.2 electron followed the gradient poorly.", "The remaining notes are on the crystal's structure and ground state.", "Rough estimates put some other structures of this formula higher. They rest partly on a stored DFT result in the DFT code's r²SCAN+D4, shifted by a fit to the scale of the DFT code's r²SCAN+rVV10, and partly on structures that a learned potential relaxed, and DFT didn't.", "The magnetic order is undecided, since the lowest states are too close to rank with confidence.", "Spin–orbit coupling takes the ground state's density of states at the Fermi level from 0.51 to 0.72 per eV per atom. So large a change may come from a sharp peak, and is then unreliable."]}, "run_times": {"this_property": ["r²SCAN+rVV10 single point with electric field gradients, 2 runs (12 atoms, spin-polarised): 1.9 min (240 k-points) and 4.1 min (525 k-points) on 16 vCPUs (Intel Xeon).", "r²SCAN+rVV10 single point (12 atoms, 240 k-points, spin-polarised): 3.0 min on 16 vCPUs (Intel Xeon).", "Together these used 2.4 vCPU-hours."]}}